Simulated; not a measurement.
{"formula": "MgO", "space_group": "Fm-3m", "property": "an insulator's quasiparticle gap, as photoemission measures it", "method": {"name": "G₀W₀, starting from the crystal as relaxed in r²SCAN", "program": "dft", "settings": {"start": "PBE"}, "as_run": ["G₀W₀ from PBE, by the DFT code, on the structure that r²SCAN relaxed in the DFT code, with the screening's full dependence on frequency and without spin–orbit coupling or phonons."], "by_quantity": ["band gap, least direct gap: G₀W₀ from PBE"], "in_general": "One step of many-body perturbation theory corrects a starting functional's band edges for screened exchange and correlation. Excitons, phonons and spin–orbit coupling, which usually lower absorption edges, are left out. Started from r²SCAN it averaged 0.1 eV above 24 simple solids' measured gaps, and started from HSE06 0.3, scattering by 0.2. From r²SCAN, shallow filled d levels left gaps too narrow, by 1.4 eV in CuCl and 0.5 in ZnO, probably partly because our basis is incomplete. The DFT code calculates the quasiparticle levels. Our own scripts extrapolate them in plane waves and k-points, interpolate the corrections onto the crystal's denser bands, and for heavy atoms may estimate spin–orbit coupling from its effect in r²SCAN.", "caveats": ["One step of GW depends on its start. From PBE it usually leaves gaps too narrow, most with shallow filled d levels, or where it more than doubles PBE's gap."]}, "notes": ["G₀W₀ from PBE, by the DFT code, on the structure that r²SCAN relaxed in the DFT code, with the screening's full dependence on frequency and without spin–orbit coupling or phonons."], "structure": {"cell": {"a": 4.204}, "sites": [["Mg", "4a", 0, 0, 0], ["O", "4b", 0.5, 0.5, 0.5]], "relaxed_in": "r²SCAN", "starting_structure": "a measured one from the Crystallography Open Database"}, "values": {"band_gap_by_G₀W₀_from_PBE_in_eV": 7.63, "least_direct_gap_by_G₀W₀_from_PBE_in_eV": 7.63, "excess_of_the_least_direct_gap_over_the_band_gap_by_G₀W₀_from_PBE_in_eV": 0}, "notes_on_the_results": {"notes": ["Band gap by G₀W₀: 7.63 eV, direct, at Γ.", "In PBE, G₀W₀'s two edge states lie 4.80 eV apart. With bare exact exchange in place of PBE's exchange and correlation they would lie 15.0 eV apart, so screening takes back 7.4 eV. The quasiparticles' weights Z are 0.79 at the top and 0.85 at the bottom.", "Convergence: 343 k-points, with the screening and the empty bands cut off at 100 eV, give an unconverged 7.06 eV. Extrapolating the mesh, from 125 and 343 points, changes that by −0.01 eV. Extrapolating the basis, by runs with harder PAW files and cutoffs of up to 600 eV on a coarser mesh, changes it by +0.58 eV. The numerical error is about ±0.06 eV, mostly from the basis."], "on_the_method": {"caveats": ["The numerical error is about ±0.06 eV, mostly from the basis."], "uncertainty_of_the_calculation": {"band gap": "0.06 eV"}}}, "run_times": {"this_calculation": ["G₀W₀@PBE quasiparticle energies with their ground state, 6 runs (2 atoms): from 2 s (3×3×3 k-mesh, 50 bands, 100 eV screening cutoff) to 62 s (3×3×3 k-mesh, 628 bands, 600 eV screening cutoff) on 4 vCPUs (AMD EPYC), summing to 1.8 min.", "r²SCAN single point with band energies (2 atoms, 8×8×8 k-mesh, bands at 31 k-points): 1 s on 4 vCPUs (Intel Xeon).", "Together these used 7.4 vCPU-minutes."]}}